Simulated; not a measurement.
{"formula": "Y3InO6", "space_group": "R-3", "property": "point defect", "of": {"defect": "Zr on Y's site"}, "method": {"name": "HSE06 supercell at one k-point, with the atoms held where r²SCAN left them after a search in PBEsol, and corrected for its size", "program": "VASP 6.6.1, with our DFT code for the band gap and the permittivities, and pydefect 0.10.1 for the correction", "known_error": "Twenty donors' levels were 0.13 eV from measured ones on average, but the eight deeper than 0.1 eV were 0.3 off and the worst 1.2."}, "notes": ["Charges from +1 to −1 were calculated, in a supercell of 60 atoms whose images lie 9.5 Å apart. There, at one mean-value k-point, away from Γ, VASP relaxed eleven defect structures with PBEsol, and then, with r²SCAN, the best at each charge that the defect held. A relaxation stops, often at its first step in the second functional, once it is predicted to gain under 4 meV more in the first or 8 meV in the second, and that gain is counted. One that runs out of steps may have up to 50 meV left. The size correction (after Kumagai and Oba) uses a static permittivity of 10.5 to 12.1 by axis.", "VASP then ran HSE06 on four of the defect's structures and on the perfect cell, with the atoms held. Those are the states that were stable in r²SCAN or might become so, with any other spin that lay lowest in PBEsol but that neither of the two could hold, and the hybrid hasn't tested any other charge. The valence-band top is the perfect cell's highest level, moved by r²SCAN's step from its k-point to the true top, and the gap of 5.2 eV is HSE06's by our DFT code.", "Where Zr has a partly filled d or f shell, its levels are less sure, since its structures and spins come from semilocal functionals, and a hybrid too can misplace such a shell.", "Only the nearest neighbours are listed, so longer bonds may be left out.", "The remaining notes are on the crystal's structure and ground state.", "The gap in r²SCAN is typically 20 to 30% too narrow, by our tests."], "caution": "Some of these results are doubtful; see the notes after them.", "values": {"host_band_gap_eV": 5.2, "stable_charges": null, "transition_levels": [{"charges": "+1/-1", "above_valence_band_eV": null, "below_conduction_band_eV": null}]}, "structure": {"cell": {"a": 9.52, "c": 11.063}, "sites": [["Y", "18f", 0.0407, 0.2665, 0.2065], ["In", "3a", 0, 0, 0], ["In", "3b", 0, 0, 0.5], ["O", "18f", 0.0267, 0.2136, 0.4028], ["O", "18f", 0.028, 0.1872, 0.8752]], "relaxed_in": "r²SCAN", "starting_structure": "a calculated one from the Alexandria database"}, "ground_state": {"method": "r²SCAN", "program": "our DFT code", "energy_above_hull_meV_per_atom": 9, "magnetic_order": "none"}, "notes_on_the_results": {"notes": ["As the Fermi level rises through the gap, the defect's charge seems to go from +1 to −1. (+1/−1) isn't settled: at a charge of 0, the study in r²SCAN, with self-interaction taken out, traps its electron, and the hybrid binds it less than that study does, and by under 0.6 eV if at all, on a structure from that study. Whatever that state's energy, the charges +1 and −1 cross 4.62 eV above the valence-band top and 0.58 eV below the conduction-band bottom, so the donor level is at least that deep. The charge of −1 may not be stable at all, since the state at a charge of 0 may lie lower.", "Counting from the valence-band top, the study from r²SCAN's energies, in the same gap, has (+1/0) at 4.55 eV; (0/−1) at 4.67 eV. That study's energy at a charge of 0 isn't plain r²SCAN's, whose self-interaction tends to spread a carrier. The trapped electron's energy is taken from its orbital, as calculated in the same structure without that carrier. Not all of that study's levels are settled.", "At a charge of +1, it has 6 O at 2.05 to 2.21 Å, where Y had 6 O at 2.22 to 2.34 Å. At a charge of −1, it has 6 O at 1.99 to 2.20 Å, where Y had 6 O at 2.22 to 2.34 Å.", "With self-interaction taken out, the study in r²SCAN traps an electron 0.65 eV from the conduction-band bottom, at a charge of 0. Methods can differ by half an eV or more on such a carrier, even on one structure.", "These further numbers aren't settled. A state at a charge of 0 isn't counted, since a carrier is bound less than in r²SCAN with its self-interaction taken out. If it is counted, then by HSE06's own states, at +1, 0 and −1, the metastable (+1/0) lies 0.19 eV below the conduction-band bottom.", "HSE06 often makes so wide a gap too narrow, by a few tenths of an eV or, in the widest, by over 2 eV, so levels may lie further from one edge or both than is given, and one just inside the true gap may be missed.", "The remaining notes are on the crystal's structure and ground state.", "Learned potentials relaxed some other structures of this formula and put them higher, and DFT didn't calculate them, so one may still be lower."]}, "run_times": {"this_property": ["Our DFT code, r²SCAN single point (20 atoms, 32 k-points): 5 s on 4 vCPUs (AMD EPYC 9R45).", "Our DFT code, HSE06 single point with band energies (20 atoms, 3×3×3 k-mesh, bands at 2 k-points): 82 s on 16 vCPUs (AMD EPYC).", "Our DFT code, r²SCAN single point with band energies (20 atoms, 81 k-points, bands at 4 k-points): 15 s on 4 vCPUs (Intel Xeon Platinum 8259CL).", "Our DFT code, r²SCAN DFPT Γ-point phonons, permittivity and Born charges with their ground state (20 atoms, 32 k-points, further k-points of its own for the field's response): 24 s on 16 vCPUs (AMD EPYC).", "pydefect, finite-size charge corrections, 18 runs: 2 to 4 s each on 4 vCPUs (AMD EPYC), summing to 42 s.", "Its runs, timed or not, include those on the perfect crystal, and the semilocal search for the defect's structures."]}}